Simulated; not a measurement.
{"formula": "TaMo2B2", "space_group": "P4/mbm", "property": "electric field gradients and quadrupole couplings", "method": {"name": "r²SCAN", "program": "dft", "known_error": "In our tests on 74 crystals, 83 quadrupole couplings of various elements lay typically 10% from the measured ones, and within 25% four times in five, though small ones can be far off."}, "notes": ["The gradients are for atoms at rest. Vzz is the tensor's principal value of largest size. A coupling is the size of eQVzz/h, for the isotope's tabulated quadrupole moment Q (Stone, IAEA, INDC(NDS)-0833, 2021).", "Spin–orbit coupling is left out, which can move the gradients at and beside Ta. In our tests it moved some heavy elements' by next to nothing, and Bi's in Bi₂Se₃ by over half."], "caution": "Some of these results are doubtful; see the notes after them.", "structure": {"cell": {"a": 6.093, "c": 3.172}, "sites": [["Ta", "2a", 0, 0, 0], ["Mo", "4h", 0.1741, 0.6741, 0.5], ["B", "4g", 0.3894, 0.8894, 0]], "relaxed_in": "r²SCAN", "starting_structure": "a calculated one from the Materials Project"}, "values": {"sites": {"Ta": {"Vzz_1e21_V_per_m2": -7.32, "asymmetry": 0.0, "isotope": "181Ta", "quadrupole_coupling_size_MHz": 561, "highest_NQR_line_MHz": 120}, "Mo": {"Vzz_1e21_V_per_m2": -3.16, "asymmetry": 0.07, "isotope": "95Mo", "quadrupole_coupling_size_MHz": 1.68, "highest_NQR_line_MHz": 0.503}, "B": {"Vzz_1e21_V_per_m2": -0.26, "asymmetry": 0.41, "Vzz_axis": "at right angles to c", "isotope": "11B", "quadrupole_coupling_size_MHz": 0.259, "highest_NQR_line_MHz": 0.133}}}, "ground_state": {"method": "r²SCAN", "program": "dft", "energy_above_hull_meV_per_atom": 97, "magnetic_order": "none"}, "notes_on_the_results": {"notes": ["By Löwdin's projections, B's p orbital along the axis of Vzz holds 0.92 electrons, and the two across it 0.86 each on average. These counts move charge from anions to cations, so they compare only between sites with like neighbours, and to about 0.03 electron. In our tests an imbalance of under 0.2 electron followed the gradient poorly.", "At Ta and Mo, a coarser mesh of k-points may change the gradient by up to a quarter, or by 0.04 × 10²¹ V/m² where it is small."]}, "run_times": {"this_property": ["r²SCAN single point with electric field gradients (10 atoms, 3,328 k-points): 10 s on 16 vCPUs (AMD EPYC).", "r²SCAN single point with electric field gradients (10 atoms, 1,620 k-points): 19 s on 4 vCPUs (AMD EPYC).", "r²SCAN single point (10 atoms, 704 k-points): 14 s on 4 vCPUs (AMD EPYC).", "Together these used 4.9 vCPU-minutes."]}}